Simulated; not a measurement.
{"film": "amorphous In–Zn oxide (In:Zn = 2:1)", "defect": "an oxygen vacancy", "method": "Plane-wave PAW DFT in VASP 6.6.1, with the potentials In_d, Ga_d_GW, Zn, O and H, at 450 eV, in a periodic amorphous cell of about 72 metal atoms, made self-consistent at the one k-point (¼, ¼, ¼). Each run begins with a rough one in PBEsol, which in a charged cell gives a BRMIX warning, as it starts from neutral atoms. Every run is a single point at a structure that r²SCAN relaxed in our DFT code, in a cell that a learned potential had quenched. A defect's structure is a minimum from a search about one site. It needn't be the lowest there, nor its charge the stable one. The cell has one defect for about 100 O, and a uniform background cancels any charge. Its O are matched to the perfect film's by the least movement, which also names any vacant site, and a distance from the defect is from the nearest of that site and its H. r²SCAN and LAK are meta-GGAs, and HSE06 is a screened hybrid. A shift is a core electron's binding energy, as XPS sees it, less its element's mean in the perfect cell. An initial-state shift has no hole, and is that of the depth of r²SCAN's 1s level, for the metals too. A shift with the hole comes from the cost in total energy of taking an electron from one atom's O 1s, In 3d, Ga 2p or Zn 2p shell and out of the cell, while the valence electrons relax, without spin, and the atoms and the other core electrons are held. That cost less the 1s level's depth is set against its mean over eight O, or two atoms of that metal, drawn at random from the perfect cell, and the difference is added to the initial-state shift. A defect's cell is aligned with the perfect one on the levels of the half of the atoms that lie furthest from the defect. The atoms described are any hydroxyl's O, the nearest metal to any H on metal and, where electrons are trapped, the nearby metal or pair of metals whose spheres gain most s electrons in r²SCAN. Beside an H, those must also match the metals that hold the electrons in our DFT code. If that leaves no O or no metal, the most changed one is added, which is that within 4 Å whose 1s level the defect moves most, up or down. In, Ga and Zn count as bonded to O within 2.65, 2.35 and 2.5 Å, and to H within 2.45, 2.2 and 2.25, and H to O within 1.3.", "film's_making": "The film is modelled by 8 cubic, periodic and stoichiometric cells of 168 atoms, with no surface and no hydrogen of their own. A learned potential cooled each from a melt, at 30 K/ps from 1,900 to 700 K, at no pressure. Most compositions were cooled more slowly, but those like this one then tend to crystallise. r²SCAN relaxed the cells to zero pressure, though a cube keeps a shear stress of about 1 GPa, and aged them: it put a vacancy (neutral, and +2) or a proton at each O, or a hydride beside each metal atom, relaxed, undid that and relaxed again, and kept any form that was over 0.04 eV lower with no O–O or metal–metal bond. A wider search can still find lower ones. A sputtered or ALD film isn't made so, and its structure may differ.", "known_errors": "An initial-state shift can have the wrong sign beside a defect: in our first 450 or so defects, r²SCAN's hole added 0.4 to 1.0 eV at a hydroxyl, and took 0.3 to 1.0 eV from a metal with trapped electrons, 0.2 ± 0.1 from a hydride's metal and 0.1 ± 0.2 from an O beside a vacancy. Beside a charged defect that was alone, with no free carriers, the shifts would be roughly 0.2 eV higher for each positive charge and lower for each negative one, which can be 100% of them, and that isn't added. The few drawn atoms leave the zero of the shifts with a hole unsure by about 0.04 eV, or 8% of a shift of 0.5 eV. In five defects' cells, a cutoff of 600 eV or four k-points moved r²SCAN's shifts by at most 0.01 eV, or 2% of their mean size. Between gases, such shifts were within about 5% of those of PySCF with all electrons, though each metal had only two or three gases. No larger cell was tried, and no second code has repeated a film.", "lab_check": "Against hydroxyls' measured O 1s shifts in eight crystalline hydroxides and oxyhydroxides, r²SCAN's were 14% (0.16 eV) off on average, mostly too small, which passes our bar of 25%. LAK's and HSE06's were 12% off. In amorphous InGaZnO₄, ZnGa₂O₄ and ZnAl₂O₄, seven separations of O 1s from a metal's line, less the same in that metal's own oxide, were 92% (0.23 eV) off in r²SCAN, which misses that bar, though the sources themselves scatter by 0.1 to 0.3 eV. The shifts of metal–metal bonds in GaSe and InSe had the right sign and were 33% too small, but are too few for a test. No shift at a vacancy or a hydride was checked.", "series": "XPS shifts: oxygen vacancies in amorphous In–Zn oxide (In:Zn = 2:1)", "cell": {"name": "cell 5, site 150", "atoms_with_no_defect": "In48 Zn24 O96", "side_Å": 12.98, "film's_density_g/cm³": 6.48}, "charge": "+2", "metals_about_the_vacant_site_in_the_perfect_film": "In4Zn", "atoms_within_4_Å_of_the_defect_or_described_below,_by_their_numbers_in_this_cell,_xyz_in_Å": "the vacant site: 0.00 0.00 0.00; O 150: 1.59 0.00 0.93; O 139: -1.45 -0.94 -0.85; In 26: -2.15 0.66 0.17; In 36: 1.76 -0.03 -1.45; Zn 60: -0.16 -2.28 -0.57; In 19: 0.76 2.05 0.93; In 0: -0.03 -0.79 2.34; O 138: 1.11 1.95 -1.13; O 142: -1.28 2.43 0.73; O 88: -2.07 -0.59 1.90; O 86: 1.78 -2.18 -1.19; O 122: 0.44 -2.79 1.22; O 157: -0.16 1.32 2.86; O 95: -2.31 1.66 -1.84; O 137: 0.74 -0.29 -3.30; In 37: -1.00 0.97 -3.35; O 112: -0.66 -3.05 -2.32; Zn 54: -1.66 3.41 -0.96; In 6: 2.67 -2.82 0.60", "about_this_form": ["A wider search in r²SCAN has since found a lower form at this site and charge."], "atoms": [{"line": "O 1s of atom 150", "is": "the most changed O within 4 Å", "neighbours_(and_how_many_O_each_metal_has)": "In at 2.21 Å (5 O), In at 2.29 Å (5 O), In at 2.31 Å (5 O), In at 2.39 Å (5 O)", "from_the_defect_Å": 1.84, "in_the_perfect_film": "In at 2.03 Å (5 O), In at 2.15 Å (6 O), In at 2.18 Å (6 O)", "moved_from_there_Å": 0.95, "initial-state_shift_in_r²SCAN_eV": 0.74, "of_which_the_change_from_the_perfect_film_eV": 0.94, "shift_with_the_hole_eV": {"r²SCAN": 0.47, "LAK": 0.53, "HSE06": 0.51}}, {"line": "In 3d of atom 0", "is": "the most changed metal within 4 Å", "neighbours": "O at 2.05, 2.09, 2.18, 2.29 and 2.34 Å; nearest metal In at 3.20 Å", "from_the_defect_Å": 2.47, "in_the_perfect_film": "O at 2.08, 2.14, 2.16, 2.18, 2.32 and 2.42 Å; nearest metal Zn at 3.05 Å", "moved_from_there_Å": 0.11, "initial-state_shift_in_r²SCAN_eV": 0.78, "of_which_the_change_from_the_perfect_film_eV": 0.9, "shift_with_the_hole_eV": {"r²SCAN": 0.72, "LAK": 0.76, "HSE06": 0.75}}], "other_atoms_within_4_Å": {"columns": "the atom (and its neighbours), its distance from the defect in Å, its initial-state shift in r²SCAN, and the change in that from the perfect film, in eV", "rows": ["O 139 (In2Zn, was In3Zn) 1.93 0.08 0.20", "In 26 (5 O, was 6 O) 2.25 0.04 0.39", "In 36 (5 O) 2.28 0.36 0.33", "Zn 60 (4 O, was 5 O) 2.35 0.57 0.48", "In 19 (5 O) 2.38 0.37 -0.13", "O 138 (In3) 2.51 0.28 0.15", "O 142 (In2Zn2) 2.84 0.12 0.27", "O 88 (In3) 2.87 0.54 0.90", "O 86 (In3Zn) 3.06 0.81 0.53", "O 122 (In3Zn2) 3.07 0.77 0.55", "O 157 (In3Zn) 3.15 0.14 0.14", "O 95 (In3Zn) 3.38 0.17 -0.17", "O 137 (In3) 3.39 -0.04 0.05", "In 37 (5 O) 3.63 -0.04 0.03", "O 112 (In3Zn2, was In2Zn2) 3.89 0.03 0.14", "Zn 54 (4 O) 3.92 -0.15 -0.17", "In 6 (5 O, was 6 O) 3.93 0.44 0.53"]}, "initial-state_shifts_in_r²SCAN_of_the_cell's_95_O": {"mean_change_from_the_perfect_film_of_the_11_within_4_Å_eV": 0.34, "greatest_eV": {"here": 0.81, "at_the_same_sites_in_the_perfect_film": 0.73}, "number_over_+0.8_eV": {"here": 1, "at_the_same_sites_in_the_perfect_film": 0}}, "rough_addition_to_the_shifts_beside_the_defect_if_it_were_alone,_with_no_background_or_free_carriers,_as_a_point_charge_in_the_film's_calculated_static_permittivity_eV": 0.36, "mean_seconds_for_one_hole_on_16_vCPUs,_with_the_last_two_starting_from_r²SCAN's_orbitals": {"the start in PBEsol": 245, "r²SCAN": 620, "LAK": 624, "HSE06": 2112}, "run_times": ["r²SCAN ground state, with core levels and field gradients, in VASP, 2 runs (167 to 168 atoms): 785 to 881 s each on 16 vCPUs (AMD EPYC, Intel Xeon).", "single points with a core hole in r²SCAN, then LAK, then HSE06, in VASP, 2 runs (167 atoms): 2,535 to 4,668 s each on 16 vCPUs (AMD EPYC, Intel Xeon).", "LAK ground state, with core levels and field gradients, in VASP (167 atoms): 936 s on 16 vCPUs (AMD EPYC).", "HSE06 ground state, with core levels and field gradients, in VASP (167 atoms): 2,924 s on 16 vCPUs (Intel Xeon)."]}